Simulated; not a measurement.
{"formula": "Ba3Bi2MnO9", "space_group": "P-3m1", "property": "electric field gradients and quadrupole couplings", "method": {"name": "r²SCAN+U (U = 1.7 eV on Mn)", "program": "dft", "known_error": "In our tests on 74 crystals, none a known magnet or with a U, 83 quadrupole couplings lay typically 10% from the measured ones, but small ones can be far off, and in four salts with nearly degenerate d orbitals Fe's Mössbauer splittings were mostly 1.6 to 3 times too large."}, "notes": ["The gradients are for atoms at rest. Vzz is the tensor's principal value of largest size. A coupling is the size of eQVzz/h, for the isotope's tabulated quadrupole moment Q (Stone, IAEA, INDC(NDS)-0833, 2021, and for Bi arXiv:2503.19488). A site's number counts its element's sites in the structure's order. The gradients are calculated with harder PAW data than usual, which can change the gradients at elements other than Bi by about a tenth.", "Spin–orbit coupling is left out, which can move the gradients at and beside Bi. In our tests it moved some heavy elements' by next to nothing, and Bi's in Bi₂Se₃ by over half.", "The gradients are those of the magnetic state, whose order, uneven filling of the orbitals or slight distortion can give a site a gradient or an asymmetry that the structure's symmetry forbids. Where it makes a site's atoms differ, the largest is given. An NQR line leaves out the hyperfine field of that order, which would split it.", "The remaining notes are on the crystal's structure and ground state.", "A non-collinear magnetic order, of which none was calculated, may be lower.", "r²SCAN+U can choose the wrong magnetic order, or give one to a crystal that really has none."], "caution": "Some of these results are doubtful; see the notes after them.", "structure": {"cell": {"a": 5.937, "c": 7.298}, "sites": [["Ba", "1a", 0, 0, 0], ["Ba", "2d", "1/3", "2/3", 0.3386], ["Bi", "2d", "1/3", "2/3", 0.8199], ["Mn", "1b", 0, 0, 0.5], ["O", "3e", 0.5, 0, 0], ["O", "6i", 0.1585, 0.8415, 0.6577]], "relaxed_in": "r²SCAN+U (U = 1.7 eV on Mn)", "starting_structure": "a calculated one from the Open Quantum Materials Database"}, "values": {"sites": {"Ba1": {"Vzz_1e21_V_per_m2": -2.95, "asymmetry": 0.24, "isotope": "137Ba", "quadrupole_coupling_size_MHz": 16.8, "highest_NQR_line_MHz": 8.49}, "Ba2": {"Vzz_1e21_V_per_m2": 2.12, "asymmetry": 0.11, "isotope": "137Ba", "quadrupole_coupling_size_MHz": 12.1, "highest_NQR_line_MHz": 6.07}, "Bi": {"Vzz_1e21_V_per_m2": -3.02, "asymmetry": 0.59, "Vzz_axis": "towards a neighbouring O", "isotope": "209Bi", "quadrupole_coupling_size_MHz": 30.8, "highest_NQR_line_MHz": 4.98}, "Mn": {"Vzz_1e21_V_per_m2": null}, "O1": {"Vzz_1e21_V_per_m2": 12.9, "asymmetry": 0.02, "isotope": "17O", "quadrupole_coupling_size_MHz": 8.01, "highest_NQR_line_MHz": 2.4}, "O2": {"Vzz_1e21_V_per_m2": 12.6, "asymmetry": 0.01, "isotope": "17O", "quadrupole_coupling_size_MHz": 7.79, "highest_NQR_line_MHz": 2.34}}}, "ground_state": {"method": "r²SCAN+U", "program": "dft", "energy_above_hull_meV_per_atom": 41, "magnetic_order": "antiferromagnetic"}, "notes_on_the_results": {"notes": ["In 10²¹ V/m², Vzz comes out as −1.23 (asymmetry 0.30) at Mn. That isn't given as a value, since it changes much with the k-points.", "At Bi, a coarser mesh of k-points changes the gradient by 6%.", "By Löwdin's projections, Bi's p orbital along the axis of Vzz holds 0.56 electrons, and the two across it 0.56 each on average. These counts move charge from anions to cations, so they compare only between sites with like neighbours, and to about 0.03 electron. In our tests an imbalance of under 0.2 electron followed the gradient poorly.", "At Ba1, Ba2, O1 and O2, a coarser mesh of k-points may change the gradient by up to a quarter, or by 0.04 × 10²¹ V/m² where it is small.", "The remaining notes are on the crystal's structure and ground state.", "The crystal's relaxation began in space group P-3c1 with 30 atoms in the primitive cell, and ended within 0.03 Å of the higher symmetry of space group P-3m1.", "In its magnetic order, a distortion strains the crystal by up to 0.3% and shifts atoms by up to 0.03 Å, which is averaged out in the structure that is given.", "The electrons with a U may settle in several states, and this is the lowest that a search found in this cell.", "The crystal comes out as a metal with its U, which suits insulators: a U favours moments, and an order of charges or orbitals that would open a gap can be missed."]}, "run_times": {"this_property": ["r²SCAN+U single point with electric field gradients, 2 runs (60 atoms, spin-polarised, 800 eV cutoff): 2.5 min (60 k-points) and 11 min (120 k-points) on 32 vCPUs (AMD EPYC).", "r²SCAN+U single point (60 atoms, 144 k-points, spin-polarised): 4.3 min on 32 vCPUs (Intel Xeon).", "Together these used 9.5 vCPU-hours."]}}